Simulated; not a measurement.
{"formula": "SrGaP", "space_group": "Pnma", "property": "relaxed structure and formation energy", "method": {"name": "r²SCAN", "program": "dft", "known_error": "On compounds other than oxides and halides in our tests, it missed measured formation enthalpies by 0.06 eV per atom and volumes by 1.6% on average. Its competing phases and elements may have used any of our builds. Put on one zero, their energies agreed within 0.13 meV per atom in nine of ten, but about one magnetic run in fifty ended in another state."}, "notes": ["A learned potential took the relaxation's first steps, and DFT finished it. No distortion of lower symmetry was looked for, except any that an order of spins or orbitals brings, so the crystal may be unstable against one.", "The hull is built from a list of measured and predicted phases of these elements, in the same method. Most of those were relaxed by a learned potential and then loosely by DFT, which in a few left the potential's cell as it was.", "Our list of phases has no other structure of this formula, so none was compared."], "caution": "Some of these results are doubtful; see the notes after them.", "values": {"formation_energy_eV_per_atom": -0.948, "energy_above_hull_meV_per_atom": 13, "cohesive_energy_eV_per_atom": 3.62, "band_gap_eV": 0.0, "states_at_fermi_level_per_eV_per_atom": 0.03, "unenhanced_sommerfeld_coefficient_mJ_per_K2_per_mol_of_atoms": 0.08, "density_g_per_cm3": 4.29, "volume_Å3_per_atom": 24.27, "magnetic_order": "none", "dimensions_of_bonding": 3, "is_polar": false, "nearest_neighbours_Å": {"Ga–P": 2.45, "Sr–P": 3.0}, "neighbours": {"Sr": "5 P (1 at 3.00, 2 at 3.08 and 2 at 3.13 Å) [distorted SrP₅ square pyramid]", "Ga": "2 P at 2.45 and 2.56 Å and 2 Ga at 2.66 Å", "P": "2 Ga at 2.45 and 2.56 Å (142° apart) and 5 Sr (1 at 3.00, 2 at 3.08 and 2 at 3.13 Å)"}, "shortest_distances_of_other_pairs_Å": {"Sr–Ga": 3.34, "Sr–Sr": 3.93}, "lowest_mixture_of_other_formulas": [{"formula": "Sr3Ga2P4", "space_group": "C2/c", "share_of_atoms": 0.429, "formation_energy_eV_per_atom": -1.054, "structure_is_from": "the Materials Project"}, {"formula": "Sr3GaP3", "space_group": "Cmce", "share_of_atoms": 0.333, "formation_energy_eV_per_atom": -1.187}, {"formula": "SrGa4", "space_group": "I4/mmm", "share_of_atoms": 0.238, "formation_energy_eV_per_atom": -0.479, "structure_is_from": "the Materials Project"}], "energy_above_that_mixture_meV_per_atom": 13}, "structure": {"cell": {"a": 7.257, "b": 4.619, "c": 8.689}, "sites": [["Sr", "4c", 0.1286, 0.25, 0.1624], ["Ga", "4c", 0.4904, 0.25, 0.9248], ["P", "4c", 0.1621, 0.25, 0.8178]], "relaxed_in": "r²SCAN", "before_relaxation": {"source": "a calculated one from the Open Quantum Materials Database", "space_group": "Pnma", "cell": {"a": 7.294, "b": 4.635, "c": 8.762}, "sites": [["Sr", "4c", 0.1279, 0.25, 0.1616], ["Ga", "4c", 0.4896, 0.25, 0.9244], ["P", "4c", 0.1621, 0.25, 0.8178]]}}, "notes_on_the_results": {"notes": ["The states at the Fermi level are averaged over about 0.1 eV. Its bands overlap so little that this average may be what gives it most of them, so they and the Sommerfeld coefficient are only rough.", "Through its 5 P, Sr shares edges with 6 Sr, and corners with 8 Sr (Sr–P–Sr 119 to 156°). That count leaves out Ga.", "The formation energy is relative to fcc Sr (ferromagnetic in r²SCAN, unlike the real metal; the moments lower that metal by about 8 meV per Sr atom), α-Ga and black P (measured enthalpies usually start from red P or else from white P, which lies higher).", "The relaxed crystal is itself among the listed phases, one from OQMD.", "No moments survive from a start with parallel spins.", "It has no gap, as the valence and conduction bands overlap, by at least 0.17 eV.", "Its bands, in r²SCAN, touch or overlap only slightly, and that functional can close a real gap."]}, "run_times": {"relaxation_and_ground_state": ["The learned potential PET-MAD, first guess at the structure, which DFT may not use (12 atoms): 19 s on 4 vCPUs (AMD EPYC).", "r²SCAN single point, 4 runs (12 atoms): from 8 s (36 k-points, spin-polarised) to 89 s (320 k-points) on 4 vCPUs, summing to 2.1 min.", "r²SCAN relaxation (12 atoms, 144 k-points, 5 steps): 33 s on 4 vCPUs (Intel Xeon Platinum 8259CL).", "r²SCAN single point with band energies, 4 runs (12 atoms, 144 k-points): from 14 s (bands at 43 k-points) to 60 s (bands at 432 k-points) on 4 vCPUs, summing to 2.0 min.", "Together these used 20 vCPU-minutes."]}}